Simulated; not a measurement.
{"formula": "Cs2ZnSn3Se8", "space_group": "P2_12_12_1", "property": "relaxed structure and ground state", "method": {"name": "optB88-vdW", "program": "VASP 6.6.1", "in_general": "The crystal is relaxed with density functional theory in VASP, a plane-wave PAW code, using optB88-vdW, a nonlocal van der Waals functional, with spin. DFT starts from a learned potential's guess (PET-MAD or PET-OMat) where that lies near the starting structure, and from the starting structure too where the guess goes far. A few collinear magnetic orders are tried wherever a moment survives, and the relaxation keeps the starting symmetry unless such an order lowers it. All this is at 0 K, for perfectly ordered crystals, without zero-point energy, spin–orbit coupling or a Hubbard U. VASP gives the energies, forces and stresses, and our own optimiser moves the atoms and the cell, with the stress corrected for the finite cutoff."}, "values": {"volume_Å3_per_atom": 32.97, "density_g_per_cm3": 4.74, "formation_energy_eV_per_atom": -0.695, "band_gap_eV": 0.94, "least_direct_gap_eV": 0.94, "magnetic_order": "none"}, "structure": {"cell": {"a": 7.887, "b": 12.6, "c": 18.58}, "sites": [["Cs", "4a", 0.2156, 0.1813, 0.158], ["Cs", "4a", 0.2501, 0.1208, 0.5512], ["Zn", "4a", 0.0132, 1.0012, 0.3444], ["Sn", "4a", 0.0027, 0.4876, 0.65], ["Sn", "4a", 0.2194, 0.4257, 0.9846], ["Sn", "4a", 0.2451, 0.4415, 0.321], ["Se", "4a", 0.0092, 0.1228, 0.9583], ["Se", "4a", 0.0134, 0.1264, 0.7443], ["Se", "4a", 0.038, 0.8915, 0.2317], ["Se", "4a", 0.0444, 0.8742, 0.4473], ["Se", "4a", 0.2313, 0.6253, 0.1573], ["Se", "4a", 0.2207, 0.3572, 0.8522], ["Se", "4a", 0.2343, 0.628, 0.9537], ["Se", "4a", 0.247, 0.1349, 0.3513]], "relaxed_in": "optB88-vdW", "starting_structure": "a measured one from the Crystallography Open Database", "before_relaxation": {"space_group": "P2_12_12_1", "cell": {"a": 7.815, "b": 12.653, "c": 18.375}, "sites": [["Cs", "4a", 0.2308, 0.1818, 0.1561], ["Cs", "4a", 0.2489, 0.1285, 0.5534], ["Zn", "4a", 0.015, 0.9987, 0.3469], ["Sn", "4a", 0.0018, 0.4866, 0.6508], ["Sn", "4a", 0.2285, 0.4298, 0.9851], ["Sn", "4a", 0.2385, 0.4483, 0.3186], ["Se", "4a", 0.0099, 0.1189, 0.9552], ["Se", "4a", 0.0125, 0.1146, 0.7405], ["Se", "4a", 0.0327, 0.8893, 0.2356], ["Se", "4a", 0.0377, 0.8777, 0.4527], ["Se", "4a", 0.2321, 0.62, 0.1561], ["Se", "4a", 0.2399, 0.357, 0.8555], ["Se", "4a", 0.2422, 0.6245, 0.9492], ["Se", "4a", 0.2482, 0.1313, 0.3517]]}}, "measured": ["Measured at an unlisted temperature: a = 7.815 Å, b = 12.653 Å and c = 18.375 Å (Morris et al., Chemistry of Materials, 2013; COD 4001812). The relaxed volume is 1.6% larger. In the measured cell, the relaxed fractional coordinates put every atom within 0.17 Å of its measured place."], "notes_on_the_results": {"notes": ["Relaxed Cs₂ZnSn₃Se₈: space group P2_12_12_1, 56 atoms in the primitive cell, 32.97 Å³ per atom, 4.74 g/cm³", "Neighbours: Cs1 has 10 Se at 3.65 to 4.40 Å, 1 Cs at 4.30 Å and 2 Zn at 4.42 and 4.44 Å [1 more Se at 4.71 Å]. Cs2 has 9 Se at 3.65 to 4.07 Å. Zn has 4 Se (1 at 2.48, 2 at 2.50 and 1 at 2.52 Å) [ZnSe₄ tetrahedron, angles 99 to 119°]. Sn1, Sn2 and Sn3 have 4 Se at 2.52 to 2.64 Å [SnSe₄ tetrahedron, angles 96 to 117°]. Se1 and Se7 have 2 Sn at 2.59 to 2.64 Å (83 to 97° apart) and 3 Cs at 3.65 to 4.12 Å. Se2 and Se6 have 2 Sn at 2.58 to 2.63 Å (84 to 95° apart) and 2 Cs at 3.83 to 4.05 Å. Se3 and Se4 have 1 Zn at 2.50 to 2.52 Å, 1 Sn at 2.52 Å (Zn–Se–Sn 97 to 98°) and 3 Cs at 3.73 to 4.40 Å. Se5 has 1 Zn at 2.48 Å, 1 Sn at 2.54 Å (Zn–Se–Sn 107°) and 1 Cs at 3.76 Å. Se8 has 1 Zn at 2.50 Å, 1 Sn at 2.54 Å (Zn–Se–Sn 100°) and 2 Cs at 3.65 and 3.72 Å. The shortest Sn–Sn distance is 3.48 Å and Zn–Sn 3.76 Å.", "DFT ends in this structure both from the starting structure and from a learned potential's guess.", "Formation energy: −0.695 eV per atom, from bcc Cs (space group Im-3m), hcp Zn (space group P6_3/mmc), grey Sn (space group Fd-3m) and trigonal Se (space group P3_121).", "Magnetism: no moments survive from a start with parallel spins.", "Band gap (optB88-vdW): 0.94 eV, direct, at Γ."]}, "run_times": {"this_calculation": ["The learned potential PET-MAD, first guess at the structure, which DFT may not use (56 atoms): 26 s on 4 vCPUs (AMD EPYC).", "VASP, optB88-vdW single point, 5 runs (56 atoms): from 13 min (4 k-points, spin-polarised, light settings) to 26 min (16 k-points) on 32 vCPUs, summing to 1.7 h.", "The learned potential PET-OMat, finite-difference Hessian to precondition DFT's relaxation, 4 runs (56 atoms): 15 to 25 s each on 4 vCPUs, summing to 76 s.", "VASP, optB88-vdW relaxation, 4 runs (56 atoms): from 32 min (4 k-points, 3 steps) to 1.7 h (4 k-points, 5 steps) on 32 vCPUs, summing to 4.2 h.", "VASP, optB88-vdW single point with band energies (56 atoms, 12 k-points, bands at 43 k-points): 2.1 h on 32 vCPUs (AMD EPYC).", "Together these used 254 vCPU-hours."]}}